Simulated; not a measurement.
{"formula": "CaCO3", "space_group": "Pnma", "property": "band gap", "method": {"name": "HSE06, without phonons or spin–orbit coupling, but for the values that name the coupling", "program": "dft"}, "notes": ["The remaining notes are on the crystal's structure and ground state.", "A crystal with this formula and space group has been made, but this one began from another, predicted structure, and needn't have the same arrangement of atoms."], "structure": {"cell": {"a": 6.592, "b": 8.487, "c": 4.436}, "sites": [["Ca", "4a", 0, 0, 0], ["C", "4c", 0.1324, 0.25, 0.4756], ["O", "4c", 0.0357, 0.25, 0.2258], ["O", "8d", 0.181, 0.1178, 0.5993]], "relaxed_in": "r²SCAN", "starting_structure": "a calculated one from the Materials Project"}, "values": {"band_gap_eV": 6.9, "gap_type": "direct", "valence_top_at": "Γ", "conduction_bottom_at": "Γ", "least_direct_gap_eV": 6.9, "band_gap_with_spin_orbit_eV": 6.9}, "ground_state": {"method": "r²SCAN", "program": "dft", "energy_above_hull_meV_per_atom": 13, "band_gap_eV": 5.53, "magnetic_order": "none"}, "notes_on_the_results": {"notes": ["Spin–orbit coupling doesn't change the gap in r²SCAN on this structure, and so is taken not to change HSE06's.", "The remaining notes are on the crystal's structure and ground state.", "The crystal lies 13 meV per atom above another structure of this formula, a measured one (COD 9000965) in space group R-3c."], "on_the_method": {"known_error": "In our tests on 19 crystals other than halides to which it gave over 6 eV, HSE06 missed the measured gap, mostly an edge of absorption, by 0.65 eV on average, and was usually too narrow."}}, "run_times": {"this_property": ["HSE06 single point with band energies (20 atoms, 45 k-points, bands at 8 k-points): 11 s on 16 vCPUs (AMD EPYC).", "r²SCAN+SOC single point with band energies (20 atoms, 54 k-points, with a search for the band edges over many further k-points): 14 s on 16 vCPUs (Intel Xeon).", "Together these used 6.7 vCPU-minutes.", "Of these, the runs added for a study of the band edges with spin–orbit coupling (methods run: r²SCAN+SOC) used 3.7 vCPU-minutes.", "A calculation may also rest on runs that weren't added for it."]}}